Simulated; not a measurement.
{"formula": "ZrAgInSn", "space_group": "Pmmm", "property": "orbital make-up of the electronic states", "method": {"name": "r²SCAN, with Löwdin's projections of the states", "program": "our DFT code", "known_error": "In our tests on 61 crystals, our DFT code and VASP agreed within 0.05 eV on a centre and 1 point on a share nine times in ten, but another choice of orbitals often changes a share by 10 to 60% of itself, and typically moves a centre by 0.1 eV, or by 0.3 for an early metal's d and 0.7 for a metal's p."}, "notes": ["Our DFT code projects the states on free atoms' orbitals, made orthogonal by Löwdin's method, and our own script averages over energy, so counts and shares are approximate.", "A shell's centre is the mean energy of the middle 80% of its filled states, over all its element's atoms, and its marks are the means around their 10% and 90% points. Its count includes its share of the bonds, so a formally empty shell has one too.", "Energies are from the Fermi level, and states are counted down to −12 eV, or −17 for Zr 4d, In 5s, In 5p, Sn 5s and Sn 5p. A shell may have gaps between its marks, so its centre is a mean and needn't be a level. Weight in a distant band can pull a mark far out, and the centre too.", "Densities of states are of both spins, and are converged to about 5%, except beside narrow peaks and in dips. Those at the Fermi level are averaged over about 0.1 eV, so beside a steep edge they take in its tail.", "The rest of the states lies in shells that aren't named, such as most elements' outer s, or in no orbital, as between the atoms. Most metals' empty p shells aren't projected on, so their neighbours' counts and shares take in part of that weight.", "These states are calculated without spin–orbit coupling, which would split In 5p and Sn 5p."], "structure": {"cell": {"a": 4.177, "b": 4.398, "c": 4.568}, "sites": [["Zr", "1a", 0, 0, 0], ["Ag", "1g", 0, 0.5, 0.5], ["In", "1d", 0.5, 0, 0.5], ["Sn", "1f", 0.5, 0.5, 0]], "relaxed_in": "r²SCAN", "starting_structure": "a calculated one from the Alexandria database"}, "values": {"filled_shells": {"Zr 4d": {"electrons_per_atom": 3.4, "centre_eV": -2.18, "lower_mark_eV": -6.1, "upper_mark_eV": -0.4}, "Ag 4d": {"electrons_per_atom": 9.8, "centre_eV": -5.34, "lower_mark_eV": -6.0, "upper_mark_eV": -4.1}, "In 5s": {"electrons_per_atom": 1.2, "centre_eV": -6.1, "lower_mark_eV": -9.3, "upper_mark_eV": -2.2}, "In 5p": {"electrons_per_atom": 2.2, "centre_eV": -3.62, "lower_mark_eV": -8.3, "upper_mark_eV": -0.9}, "Sn 5s": {"electrons_per_atom": 1.4, "centre_eV": -8.01, "lower_mark_eV": -9.9, "upper_mark_eV": -3.3}, "Sn 5p": {"electrons_per_atom": 2.8, "centre_eV": -3.6, "lower_mark_eV": -6.9, "upper_mark_eV": -1.3}}, "states_at_the_fermi_level_per_eV_per_atom": 0.35, "mean_states_per_eV_per_atom_in_ranges_from_the_fermi_level": {"−1.5 to 0 eV": 0.4, "−0.3 to 0 eV": 0.4, "0 to 0.3 eV": 0.3, "0 to 1.5 eV": 0.57}, "shares_at_the_fermi_level_percent": {"Zr 4d": 53, "In 5p": 14, "Sn 5p": 13, "In 5s": 5, "Sn 5s": 4, "Ag 4d": 3, "the rest": 9}, "states_at_the_fermi_level_per_eV_per_atom_of_its_element": {"Zr 4d": 0.75, "Ag 4d": 0.04, "In 5s": 0.065, "In 5p": 0.2, "Sn 5s": 0.051, "Sn 5p": 0.18}}, "ground_state": {"method": "r²SCAN", "program": "our DFT code", "energy_above_hull_meV_per_atom": 52, "magnetic_order": "none"}, "notes_on_the_results": {"notes": ["Within 1.5 eV of the Fermi level the density of states, per eV and atom and averaged over about 0.1 eV, is highest (0.89) at the upper end of that range. Within 1.5 eV of the Fermi level it is lowest (0.29) at +0.15 eV."]}, "run_times": {"this_property": ["Our DFT code, r²SCAN single point with density of states (4 atoms, 576 k-points, 3,600-point k-mesh for the density of states): 40 s on 4 vCPUs (AMD EPYC)."]}}